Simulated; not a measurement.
{"formula": "Ti3Nb3B4", "space_group": "Amm2", "property": "orbital make-up of the electronic states", "method": {"name": "r²SCAN, with Löwdin's projections of the states", "program": "our DFT code", "known_error": "In our tests on 61 crystals, our DFT code and VASP agreed within 0.05 eV on a centre and 1 point on a share nine times in ten, but another choice of orbitals often changes a share by 10 to 60% of itself, and typically moves a centre by 0.1 eV, or by 0.3 for an early metal's d and 0.7 for a metal's p."}, "notes": ["Our DFT code projects the states on free atoms' orbitals, made orthogonal by Löwdin's method, and our own script averages over energy, so counts and shares are approximate.", "A shell's centre is the mean energy of the middle 80% of its filled states, over all its element's atoms, and its marks are the means around their 10% and 90% points. Its count includes its share of the bonds, so a formally empty shell has one too.", "Energies are from the Fermi level, and states are counted down to −17 eV. A shell may have gaps between its marks, so its centre is a mean and needn't be a level. Weight in a distant band can pull a mark far out, and the centre too.", "Densities of states are of both spins, and are converged to about 5%, except beside narrow peaks and in dips. Those at the Fermi level are averaged over about 0.1 eV, so beside a steep edge they take in its tail.", "The rest of the states lies in shells that aren't named, such as most elements' outer s, or in no orbital, as between the atoms. Most metals' empty p shells aren't projected on, so their neighbours' counts and shares take in part of that weight."], "caution": "The crystal's structure or ground state is in some doubt; see the notes after the results.", "values": {"filled_shells": {"Ti 3d": {"electrons_per_atom": 2.8, "centre_eV": -1.46, "lower_mark_eV": -4.3, "upper_mark_eV": -0.2}, "Nb 4d": {"electrons_per_atom": 4.2, "centre_eV": -2.28, "lower_mark_eV": -5.9, "upper_mark_eV": -0.4}, "B 2p": {"electrons_per_atom": 2.6, "centre_eV": -2.98, "lower_mark_eV": -6.2, "upper_mark_eV": -1.2}}, "states_at_the_fermi_level_per_eV_per_atom": 0.76, "mean_states_per_eV_per_atom_in_ranges_from_the_fermi_level": {"−1.5 to 0 eV": 0.71, "−0.3 to 0 eV": 0.87, "0 to 0.3 eV": 0.59, "0 to 1.5 eV": 0.36}, "shares_at_the_fermi_level_percent": {"Ti 3d": 53, "Nb 4d": 32, "B 2p": 8, "the rest": 7}, "states_at_the_fermi_level_per_eV_per_atom_of_its_element": {"Ti 3d": 1.34, "Nb 4d": 0.82, "B 2p": 0.16}}, "structure": {"cell": {"a": 3.259, "b": 8.621, "c": 8.65}, "sites": [["Ti", "2a", 0, 0, 0], ["Ti", "4e", 0.5, 0.2506, 0.0731], ["Nb", "2a", 0, 0, 0.6438], ["Nb", "4d", 0, 0.1801, 0.3226], ["B", "2b", 0.5, 0, 0.2163], ["B", "2b", 0.5, 0, 0.428], ["B", "4e", 0.5, 0.1041, 0.8233]], "relaxed_in": "r²SCAN", "starting_structure": "a calculated one from the Alexandria database"}, "ground_state": {"method": "r²SCAN", "program": "our DFT code", "energy_above_hull_meV_per_atom": 25, "magnetic_order": "ferromagnetic", "kind_of_order_is_decided_in_this_method": false}, "notes_on_the_results": {"notes": ["Within 1.5 eV of the Fermi level the density of states, per eV and atom and averaged over about 0.1 eV, is highest (0.89) at −0.20 eV. Within 1.5 eV of the Fermi level it is lowest (0.23) at +1.25 eV.", "The remaining notes are on the crystal's structure and ground state.", "The magnetic order is undecided, since the lowest states are too close to rank with confidence. DFT often gives a metal weak moments that the real one lacks, so this one's may not be real."]}, "run_times": {"this_property": ["Our DFT code, r²SCAN single point with density of states (10 atoms, 396 k-points, 2,420-point k-mesh for the density of states, spin-polarised): 89 s on 16 vCPUs (AMD EPYC)."]}}